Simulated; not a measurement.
{"series": "A free film of tetragonal (P4₂/nmc) ZrO2 with (001) faces, at its crystal's own lattice, with 2 × (O replaced by 2 F) on each face of the cell", "what_changes": "the thickness", "about": "These values are gathered from the members' own records, and the series may have further members that aren't given here. A pair of members is compared in the methods that have both. The methods disagree on it if two put it in opposite orders, each by more than any stated margin, and it's otherwise too close to tell if one is within that margin. Signs are counted likewise. A percentage is null where the mean size is within the margin. Agreement between methods doesn't show that they're right.", "quantities": [{"quantity": "the mean surface energy of its two faces, against free HF and H2O at 0 K, in J/m²", "methods_and_checks": ["Single points, in VASP unless another code is named, on r²SCAN+rVV10 structures that the learned potential PET-MAD searched, at 0 K with static nuclei. One-shot HSE06 is HSE06's energy and levels on r²SCAN+rVV10's orbitals, without self-consistency. It hasn't been checked against measurements. A search with twice the effort, from another seed, found a lower form, by over 0.02 J/m², in 3 of 34 films with an ending or moved ions that keep their phase. The largest gain was 0.09 J/m², or 8% of their mean surface energy. The records give the forms so found, but a film with no such start may have missed as much."], "members": [{"member": "2 layers", "note": "It has left its phase, as it was cut."}, {"member": "4 layers", "note": "It has left its phase, as it was cut, and its middle fits the polar orthorhombic (Pca2₁) crystal."}, {"member": "6 layers", "note": "A film that we count as having left this phase is 0.38 J/m² lower in r²SCAN+rVV10. Any faces with which it leaves its phase are passed over, so its faces needn't be those that it has at other thicknesses. The bare film that its change counts from is only metastable, 0.03 J/m² over one that has left the phase, in r²SCAN+rVV10.", "r²SCAN+rVV10": -0.889, "r²SCAN": -1.017, "PBEsol": -0.814, "LDA": -1.042, "one-shot HSE06": -0.855, "HSE06": -0.862}, {"member": "8 layers", "note": "A film that we count as having left this phase is 0.39 J/m² lower in r²SCAN+rVV10. Any faces with which it leaves its phase are passed over, so its faces needn't be those that it has at other thicknesses.", "r²SCAN+rVV10": -0.866, "r²SCAN": -1.002, "PBEsol": -0.776, "LDA": -0.975, "one-shot HSE06": -0.825, "HSE06": -0.832}], "agreement": {"margin": 0.02, "all methods": {"on_each_member's_sign": {"agree": 2, "disagree": 0}, "on_each_pair's_order": {"agree": 0, "disagree": 0, "too_close_to_tell": 1}}, "r²SCAN against r²SCAN+rVV10": {"on_each_member's_sign": {"agree": 2, "disagree": 0}, "on_each_pair's_order": {"agree": 0, "disagree": 0, "too_close_to_tell": 1}, "mean_difference": -0.132, "mean_absolute_difference_as_percent_of_the_mean_size": 15.0, "mean_absolute_difference_in_changes_between_members_as_percent_of_their_mean_size": 34.8}, "PBEsol against r²SCAN+rVV10": {"on_each_member's_sign": {"agree": 2, "disagree": 0}, "on_each_pair's_order": {"agree": 1, "disagree": 0}, "mean_difference": 0.0825, "mean_absolute_difference_as_percent_of_the_mean_size": 9.4, "mean_absolute_difference_in_changes_between_members_as_percent_of_their_mean_size": 65.2}, "LDA against r²SCAN+rVV10": {"on_each_member's_sign": {"agree": 2, "disagree": 0}, "on_each_pair's_order": {"agree": 1, "disagree": 0}, "mean_difference": -0.131, "mean_absolute_difference_as_percent_of_the_mean_size": 14.9, "mean_absolute_difference_in_changes_between_members_as_percent_of_their_mean_size": 191.3}, "one-shot HSE06 against r²SCAN+rVV10": {"on_each_member's_sign": {"agree": 2, "disagree": 0}, "on_each_pair's_order": {"agree": 1, "disagree": 0}, "mean_difference": 0.0375, "mean_absolute_difference_as_percent_of_the_mean_size": 4.3, "mean_absolute_difference_in_changes_between_members_as_percent_of_their_mean_size": 30.4}, "HSE06 against r²SCAN+rVV10": {"on_each_member's_sign": {"agree": 2, "disagree": 0}, "on_each_pair's_order": {"agree": 1, "disagree": 0}, "mean_difference": 0.0305, "mean_absolute_difference_as_percent_of_the_mean_size": 3.5, "mean_absolute_difference_in_changes_between_members_as_percent_of_their_mean_size": 30.4}}}, {"quantity": "the film's energy over the compound's usual crystal, against free HF and H2O at 0 K, in meV per cation", "methods_and_checks": ["Single points, in VASP unless another code is named, on r²SCAN+rVV10 structures that the learned potential PET-MAD searched, at 0 K with static nuclei. One-shot HSE06 is HSE06's energy and levels on r²SCAN+rVV10's orbitals, without self-consistency. It hasn't been checked against measurements. A search with twice the effort, from another seed, found a lower form, by over 0.02 J/m², in 3 of 34 films with an ending or moved ions that keep their phase. The largest gain was 0.09 J/m², or 8% of their mean surface energy. The records give the forms so found, but a film with no such start may have missed as much."], "members": [{"member": "2 layers", "note": "It has left its phase, as it was cut.", "r²SCAN+rVV10": -1032.8, "r²SCAN": -1108.1, "PBEsol": -913.0, "LDA": -1086.2, "one-shot HSE06": -969.8, "HSE06": -973.7}, {"member": "4 layers", "note": "It has left its phase, as it was cut, and its middle fits the polar orthorhombic (Pca2₁) crystal.", "r²SCAN+rVV10": -472.1, "r²SCAN": -505.0, "PBEsol": -416.2, "LDA": -521.4, "one-shot HSE06": -437.2, "HSE06": -439.1}, {"member": "6 layers", "note": "A film that we count as having left this phase is 0.38 J/m² lower in r²SCAN+rVV10. Any faces with which it leaves its phase are passed over, so its faces needn't be those that it has at other thicknesses. The bare film that its change counts from is only metastable, 0.03 J/m² over one that has left the phase, in r²SCAN+rVV10.", "r²SCAN+rVV10": -178.2, "r²SCAN": -193.7, "PBEsol": -140.1, "LDA": -225.3, "one-shot HSE06": -133.1, "HSE06": -136.5}, {"member": "8 layers", "note": "A film that we count as having left this phase is 0.39 J/m² lower in r²SCAN+rVV10. Any faces with which it leaves its phase are passed over, so its faces needn't be those that it has at other thicknesses.", "r²SCAN+rVV10": -113.8, "r²SCAN": -122.3, "PBEsol": -77.9, "LDA": -141.9, "one-shot HSE06": -69.8, "HSE06": -72.5}], "agreement": {"margin": 3.0, "all methods": {"on_each_member's_sign": {"agree": 4, "disagree": 0}, "on_each_pair's_order": {"agree": 6, "disagree": 0}}, "r²SCAN against r²SCAN+rVV10": {"on_each_member's_sign": {"agree": 4, "disagree": 0}, "on_each_pair's_order": {"agree": 6, "disagree": 0}, "mean_difference": -33.0, "mean_absolute_difference_as_percent_of_the_mean_size": 7.4, "mean_absolute_difference_in_changes_between_members_as_percent_of_their_mean_size": 7.1}, "PBEsol against r²SCAN+rVV10": {"on_each_member's_sign": {"agree": 4, "disagree": 0}, "on_each_pair's_order": {"agree": 6, "disagree": 0}, "mean_difference": 62.4, "mean_absolute_difference_as_percent_of_the_mean_size": 13.9, "mean_absolute_difference_in_changes_between_members_as_percent_of_their_mean_size": 8.8}, "LDA against r²SCAN+rVV10": {"on_each_member's_sign": {"agree": 4, "disagree": 0}, "on_each_pair's_order": {"agree": 6, "disagree": 0}, "mean_difference": -44.5, "mean_absolute_difference_as_percent_of_the_mean_size": 9.9, "mean_absolute_difference_in_changes_between_members_as_percent_of_their_mean_size": 2.6}, "one-shot HSE06 against r²SCAN+rVV10": {"on_each_member's_sign": {"agree": 4, "disagree": 0}, "on_each_pair's_order": {"agree": 6, "disagree": 0}, "mean_difference": 46.8, "mean_absolute_difference_as_percent_of_the_mean_size": 10.4, "mean_absolute_difference_in_changes_between_members_as_percent_of_their_mean_size": 2.8}, "HSE06 against r²SCAN+rVV10": {"on_each_member's_sign": {"agree": 4, "disagree": 0}, "on_each_pair's_order": {"agree": 6, "disagree": 0}, "mean_difference": 43.8, "mean_absolute_difference_as_percent_of_the_mean_size": 9.7, "mean_absolute_difference_in_changes_between_members_as_percent_of_their_mean_size": 2.6}}}, {"quantity": "the film's gap, in eV", "methods_and_checks": ["Single points, in VASP unless another code is named, on r²SCAN+rVV10 structures that the learned potential PET-MAD searched, at 0 K with static nuclei. One-shot HSE06 is HSE06's energy and levels on r²SCAN+rVV10's orbitals, without self-consistency. The crystals' ionisation energies in HSE06, one-shot or self-consistent, against 9 from photoemission on oxides and GaN: 7% off on average (our mark is 10%), and 3 are too large in size; the changes between them are 71% off (mark 50%), and 24 of 27 go the right way. This missed our marks. A search with twice the effort, from another seed, found a lower form, by over 0.02 J/m², in 3 of 34 films with an ending or moved ions that keep their phase. The largest gain was 0.09 J/m², or 8% of their mean surface energy. The records give the forms so found, but a film with no such start may have missed as much. One-shot gaps are wider than self-consistent ones by 10% in TiO2, 32% in CeO2, and within 5% of them in our other compounds that had both."], "members": [{"member": "2 layers", "note": "It has left its phase, as it was cut.", "r²SCAN+rVV10": 4.73, "one-shot HSE06": 6.03, "HSE06": 5.94}, {"member": "4 layers", "note": "It has left its phase, as it was cut, and its middle fits the polar orthorhombic (Pca2₁) crystal.", "r²SCAN+rVV10": 4.38, "one-shot HSE06": 5.63, "HSE06": 5.55}, {"member": "6 layers", "note": "A film that we count as having left this phase is 0.38 J/m² lower in r²SCAN+rVV10. Any faces with which it leaves its phase are passed over, so its faces needn't be those that it has at other thicknesses. The bare film that its change counts from is only metastable, 0.03 J/m² over one that has left the phase, in r²SCAN+rVV10.", "r²SCAN+rVV10": 4.44, "one-shot HSE06": 5.75, "HSE06": 5.6}, {"member": "8 layers", "note": "A film that we count as having left this phase is 0.39 J/m² lower in r²SCAN+rVV10. Any faces with which it leaves its phase are passed over, so its faces needn't be those that it has at other thicknesses.", "r²SCAN+rVV10": 4.37, "one-shot HSE06": 5.68, "HSE06": 5.52}], "agreement": {"margin": 0.05, "all methods": {"on_each_member's_sign": {"agree": 4, "disagree": 0}, "on_each_pair's_order": {"agree": 4, "disagree": 0, "too_close_to_tell": 2}}, "one-shot HSE06 against r²SCAN+rVV10": {"on_each_member's_sign": {"agree": 4, "disagree": 0}, "on_each_pair's_order": {"agree": 5, "disagree": 0, "too_close_to_tell": 1}, "mean_difference": 1.29, "mean_absolute_difference_as_percent_of_the_mean_size": 28.9, "mean_absolute_difference_in_changes_between_members_as_percent_of_their_mean_size": 16.7}, "HSE06 against r²SCAN+rVV10": {"on_each_member's_sign": {"agree": 4, "disagree": 0}, "on_each_pair's_order": {"agree": 4, "disagree": 0, "too_close_to_tell": 2}, "mean_difference": 1.17, "mean_absolute_difference_as_percent_of_the_mean_size": 26.2, "mean_absolute_difference_in_changes_between_members_as_percent_of_their_mean_size": 16.7}}}, {"quantity": "the crystal's ionisation energy through the film's faces, as their mean, in eV", "methods_and_checks": ["Single points, in VASP unless another code is named, on r²SCAN+rVV10 structures that the learned potential PET-MAD searched, at 0 K with static nuclei. One-shot HSE06 is HSE06's energy and levels on r²SCAN+rVV10's orbitals, without self-consistency. The crystals' ionisation energies in HSE06, one-shot or self-consistent, against 9 from photoemission on oxides and GaN: 7% off on average (our mark is 10%), and 3 are too large in size; the changes between them are 71% off (mark 50%), and 24 of 27 go the right way. This missed our marks. A search with twice the effort, from another seed, found a lower form, by over 0.02 J/m², in 3 of 34 films with an ending or moved ions that keep their phase. The largest gain was 0.09 J/m², or 8% of their mean surface energy. The records give the forms so found, but a film with no such start may have missed as much. One-shot gaps are wider than self-consistent ones by 10% in TiO2, 32% in CeO2, and within 5% of them in our other compounds that had both."], "members": [{"member": "2 layers", "note": "It has left its phase, as it was cut."}, {"member": "4 layers", "note": "It has left its phase, as it was cut, and its middle fits the polar orthorhombic (Pca2₁) crystal."}, {"member": "6 layers", "note": "A film that we count as having left this phase is 0.38 J/m² lower in r²SCAN+rVV10. Any faces with which it leaves its phase are passed over, so its faces needn't be those that it has at other thicknesses. The bare film that its change counts from is only metastable, 0.03 J/m² over one that has left the phase, in r²SCAN+rVV10.", "r²SCAN+rVV10": 8.65, "one-shot HSE06": 9.37, "HSE06": 9.45}, {"member": "8 layers", "note": "A film that we count as having left this phase is 0.39 J/m² lower in r²SCAN+rVV10. Any faces with which it leaves its phase are passed over, so its faces needn't be those that it has at other thicknesses.", "r²SCAN+rVV10": 8.75, "one-shot HSE06": 9.48, "HSE06": 9.56}], "agreement": {"margin": 0.05, "all methods": {"on_each_member's_sign": {"agree": 2, "disagree": 0}, "on_each_pair's_order": {"agree": 1, "disagree": 0}}, "one-shot HSE06 against r²SCAN+rVV10": {"on_each_member's_sign": {"agree": 2, "disagree": 0}, "on_each_pair's_order": {"agree": 1, "disagree": 0}, "mean_difference": 0.725, "mean_absolute_difference_as_percent_of_the_mean_size": 8.3, "mean_absolute_difference_in_changes_between_members_as_percent_of_their_mean_size": 10.0}, "HSE06 against r²SCAN+rVV10": {"on_each_member's_sign": {"agree": 2, "disagree": 0}, "on_each_pair's_order": {"agree": 1, "disagree": 0}, "mean_difference": 0.805, "mean_absolute_difference_as_percent_of_the_mean_size": 9.3, "mean_absolute_difference_in_changes_between_members_as_percent_of_their_mean_size": 10.0}}}, {"quantity": "the energy of the change from the bare film, against free HF and H2O at 0 K, in eV for each (O replaced by 2 F)", "methods_and_checks": ["Single points, in VASP unless another code is named, on r²SCAN+rVV10 structures that the learned potential PET-MAD searched, at 0 K with static nuclei. One-shot HSE06 is HSE06's energy and levels on r²SCAN+rVV10's orbitals, without self-consistency. It hasn't been checked against measurements. A search with twice the effort, from another seed, found a lower form, by over 0.02 J/m², in 3 of 34 films with an ending or moved ions that keep their phase. The largest gain was 0.09 J/m², or 8% of their mean surface energy. The records give the forms so found, but a film with no such start may have missed as much."], "members": [{"member": "2 layers", "note": "It has left its phase, as it was cut.", "r²SCAN+rVV10": -2.325, "r²SCAN": -2.228, "PBEsol": -1.998, "LDA": -2.378, "one-shot HSE06": -2.003, "HSE06": -2.008}, {"member": "4 layers", "note": "It has left its phase, as it was cut, and its middle fits the polar orthorhombic (Pca2₁) crystal.", "r²SCAN+rVV10": -2.38, "r²SCAN": -2.274, "PBEsol": -2.069, "LDA": -2.479, "one-shot HSE06": -2.079, "HSE06": -2.084}, {"member": "6 layers", "note": "A film that we count as having left this phase is 0.38 J/m² lower in r²SCAN+rVV10. Any faces with which it leaves its phase are passed over, so its faces needn't be those that it has at other thicknesses. The bare film that its change counts from is only metastable, 0.03 J/m² over one that has left the phase, in r²SCAN+rVV10.", "r²SCAN+rVV10": -2.047, "r²SCAN": -1.937, "PBEsol": -1.748, "LDA": -2.182, "one-shot HSE06": -1.713, "HSE06": -1.722}, {"member": "8 layers", "note": "A film that we count as having left this phase is 0.39 J/m² lower in r²SCAN+rVV10. Any faces with which it leaves its phase are passed over, so its faces needn't be those that it has at other thicknesses.", "r²SCAN+rVV10": -2.03, "r²SCAN": -1.926, "PBEsol": -1.719, "LDA": -2.129, "one-shot HSE06": -1.69, "HSE06": -1.699}], "agreement": {"margin": 0.03, "all methods": {"on_each_member's_sign": {"agree": 4, "disagree": 0}, "on_each_pair's_order": {"agree": 5, "disagree": 0, "too_close_to_tell": 1}}, "r²SCAN against r²SCAN+rVV10": {"on_each_member's_sign": {"agree": 4, "disagree": 0}, "on_each_pair's_order": {"agree": 5, "disagree": 0, "too_close_to_tell": 1}, "mean_difference": 0.104, "mean_absolute_difference_as_percent_of_the_mean_size": 4.7, "mean_absolute_difference_in_changes_between_members_as_percent_of_their_mean_size": 3.1}, "PBEsol against r²SCAN+rVV10": {"on_each_member's_sign": {"agree": 4, "disagree": 0}, "on_each_pair's_order": {"agree": 5, "disagree": 0, "too_close_to_tell": 1}, "mean_difference": 0.312, "mean_absolute_difference_as_percent_of_the_mean_size": 14.2, "mean_absolute_difference_in_changes_between_members_as_percent_of_their_mean_size": 6.3}, "LDA against r²SCAN+rVV10": {"on_each_member's_sign": {"agree": 4, "disagree": 0}, "on_each_pair's_order": {"agree": 5, "disagree": 0, "too_close_to_tell": 1}, "mean_difference": -0.0965, "mean_absolute_difference_as_percent_of_the_mean_size": 4.4, "mean_absolute_difference_in_changes_between_members_as_percent_of_their_mean_size": 18.5}, "one-shot HSE06 against r²SCAN+rVV10": {"on_each_member's_sign": {"agree": 4, "disagree": 0}, "on_each_pair's_order": {"agree": 5, "disagree": 0, "too_close_to_tell": 1}, "mean_difference": 0.324, "mean_absolute_difference_as_percent_of_the_mean_size": 14.8, "mean_absolute_difference_in_changes_between_members_as_percent_of_their_mean_size": 9.7}, "HSE06 against r²SCAN+rVV10": {"on_each_member's_sign": {"agree": 4, "disagree": 0}, "on_each_pair's_order": {"agree": 5, "disagree": 0, "too_close_to_tell": 1}, "mean_difference": 0.317, "mean_absolute_difference_as_percent_of_the_mean_size": 14.5, "mean_absolute_difference_in_changes_between_members_as_percent_of_their_mean_size": 8.5}}}, {"quantity": "the mean surface stress, in N/m", "methods_and_checks": ["Single points, in VASP unless another code is named, on r²SCAN+rVV10 structures that the learned potential PET-MAD searched, at 0 K with static nuclei. One-shot HSE06 is HSE06's energy and levels on r²SCAN+rVV10's orbitals, without self-consistency. It hasn't been checked against measurements. A search with twice the effort, from another seed, found a lower form, by over 0.02 J/m², in 3 of 34 films with an ending or moved ions that keep their phase. The largest gain was 0.09 J/m², or 8% of their mean surface energy. The records give the forms so found, but a film with no such start may have missed as much."], "members": [{"member": "2 layers", "note": "It has left its phase, as it was cut."}, {"member": "4 layers", "note": "It has left its phase, as it was cut, and its middle fits the polar orthorhombic (Pca2₁) crystal."}, {"member": "6 layers", "note": "A film that we count as having left this phase is 0.38 J/m² lower in r²SCAN+rVV10. Any faces with which it leaves its phase are passed over, so its faces needn't be those that it has at other thicknesses. The bare film that its change counts from is only metastable, 0.03 J/m² over one that has left the phase, in r²SCAN+rVV10.", "r²SCAN+rVV10": -3.38}, {"member": "8 layers", "note": "A film that we count as having left this phase is 0.39 J/m² lower in r²SCAN+rVV10. Any faces with which it leaves its phase are passed over, so its faces needn't be those that it has at other thicknesses.", "r²SCAN+rVV10": -1.65}]}]}